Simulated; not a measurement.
{"property": "adsorption energy", "adsorbate": "MoF6", "adsorbate_name": "molybdenum hexafluoride", "adsorbate_formula": "F6Mo", "surface": "bare W(110)", "series": ["Adsorption of compounds of Mo on bare W(110), changing the ligands", "Adsorption of the compounds MF6 on bare W(110), changing the central atom M", "Adsorption of MoF6 on the close-packed faces of bare metals, changing the metal", "Adsorption of MoF6 on the metals, nitrides and oxides that meet in selective deposition, changing the surface"], "definition": "The energy of the slab with one adsorbate, less those of the relaxed clean slab and the free adsorbate, so that a negative one means binding. It has no zero-point, thermal or spin–orbit term.", "method": "Plane-wave PAW DFT, with a dipole correction and Gaussian smearing of 0.2 eV, extrapolated to none. r²SCAN+rVV10 relaxed the slabs at a cutoff of 570 eV with a Γ-centred 3×3 mesh. rev-vdW-DF2 and vdW-DF2 each relaxed the lowest structure and its references again, with no search of its own (so a looser form may be lower in it) and with the slab scaled to its own lattice, at 510 eV (570 for vdW-DF2). The free adsorbate is in a box, at Γ with 0.01 eV of smearing. The DFT code's cutoffs are the middle of a smooth edge, and its single points have its search for lower electronic states. Its runs with the adsorbate are spin-polarised, with a free moment.", "slab": "The slab was cut from the bulk crystal, with 4 atomic layers. The lowest 2 are held at the bulk's places. Its cell has 64 W, and one adsorbate on one side, which is 0.88 per nm².", "search": "The learned potential PET-MAD with D3 and another learned potential proposed poses from 240 starts and 72 further moves. DFT took a few steps in 12 trials, and went on to relax 5. The search was for the whole molecule, and didn't look for its reactions, whose products may lie much lower. Starts were put in contact, so a barrier may lie between the gas and a structure here.", "known_errors": "Against 16 measured energies of NH₃ and small organic molecules on Cu, Ag, Au and Pt, r²SCAN+rVV10 failed our check. It missed them by 0.22 eV on average (31% of their mean), always binding too strongly, and changes between like cases by 0.22 eV (42%). The other methods' errors in the energies were 11% in rev-vdW-DF2, 34% in vdW-DF2 and 55% in RPBE (4 cases). None of those adsorbates had F or Mo. Against the RPA on its own structures, on Cu, Ru, Mo and TiN, r²SCAN+rVV10 bound molecules more strongly by 0.42 eV on average (44%, in 38 cases), and atoms and radicals by 0.45 eV (12%, in 17). rev-vdW-DF2 did so by 21% and 13%. In 70 random cases, two searches that were at least as thorough as this one differed by over 0.05 eV in five (by up to 1.2 eV, or about 50%), and in a sixth only one of them found a minimum with the molecule whole. So a lower structure is missed in a few per cent or more. In 25 cases, 1.3 to 2 times the area moved the energy by 0.02 eV on average (1%), and 0.19 at most. On ten metallic faces two more held layers moved CO's and O's energies by 0.06 eV on average (2%), and by 0.13 at most.", "doubts": ["Some of these results are doubtful; see the notes after them."], "adsorption_energy_eV": {"r²SCAN+rVV10": -3.31, "rev-vdW-DF2": -2.65, "vdW-DF2": -2.57}, "agreement": "The 3 functionals agree on the sign. They span 0.74 eV, or 22% of r²SCAN+rVV10's value.", "lower_product_from_another_start": {"about": "So in r²SCAN+rVV10 the whole adsorbate is at best metastable. The barrier to this wasn't calculated and may be high, and other products may lie lower.", "binding": "It is split into F4Mo (bonded to the surface's W) and 2 × F (bonded to the surface's W). Within the adsorbate 2 Mo–F bonds opened.", "energy_from_the_same_zero_eV": {"r²SCAN+rVV10": -5.91, "rev-vdW-DF2": -5.16, "vdW-DF2": -4.86}}, "in_r²SCAN+rVV10": {"geometry": {"about": "A bond here is a distance within 0.4 Å of the sum of two covalent radii, or 0.3 Å with H.", "binding": "2 of its F are each bonded to 1 W of the surface; 1 of its F is bonded to 2 W of the surface.", "bonds_to_the_surface": {"adsorbate F (which had bonds to 1 Mo) to surface W": {"ang": [2.01, 2.04, 2.14, 2.24], "bond_index_ICOBI": [0.41, 0.38, 0.27, 0.21]}}, "height_of_its_lowest_F_over_the_outermost_W_ang": 1.71, "its_most_changed_bonds_free_and_adsorbed_ang": {"Mo–F": [[1.829, 2.276], [1.829, 2.142], [1.829, 2.129], [1.829, 1.865]]}, "largest_move_in_the_slab_but_for_H_ang": {"W": 0.15}, "shortest_distance_to_its_periodic_images_ang": 7.23}, "parts_of_the_energy_eV": {"straining_the_slab": 0.33, "straining_the_adsorbate": 4.8, "joining_the_two_in_those_shapes": -8.44}, "rVV10's_term_within_the_whole_eV": -0.51, "bader_charges_e": {"net_on_the_adsorbate's_atoms": -1.71, "at_its_closest_bonds_before_and_after": {"adsorbate F (which had bonds to 1 Mo)": [-0.54, -0.7], "surface W": [-0.06, 0.35]}}, "dipole_of_the_free_adsorbate_debye": 0.0, "work_function_clean_and_covered_eV": [4.99, 5.95], "d_band_centre_of_the_clean_site_from_the_fermi_level_eV": {"W": 0.0}, "moments_muB": {"free_adsorbate": 0.0, "clean_slab": 0.0, "slab_with_the_adsorbate": 1.17, "of_which_on_the_adsorbate_by_hirshfeld": 1.22}, "other_relaxed_structures": [{"binding": "It is split into F4Mo (bonded to the surface's W) and 2 × F (bonded to the surface's W). Within the adsorbate 2 Mo–F bonds opened.", "spin": "Unlike the main structure, this one was calculated without spin, and wasn't tested for a magnetic state.", "energy_from_the_same_zero_eV": -5.89}], "structure": {"about": "In Å, from the slab's nearest atom, with z along the outward normal.", "cell_ang": [[10.951, 0.0, 0.0], [-3.65, 10.325, 0.0], [0.0, 0.0, 28.0]], "adsorbate": ["Mo 1.13 -1.09 2.55", "F 1.80 0.51 3.23", "F 1.03 -3.12 1.92", "F -0.40 -1.57 3.47", "F 2.26 -1.97 3.72", "F -0.36 0.33 1.95", "F 3.19 -1.15 1.58"], "nearest_atoms_of_the_slab": ["W 0.00 0.00 0.00", "W 0.78 -2.58 -0.03", "W 2.69 0.09 -0.09", "W 3.67 -2.54 -0.12", "W 1.79 -5.16 -0.15", "W 5.48 0.07 -0.17", "W -0.94 2.64 -0.16", "W -2.78 0.03 -0.16", "W -0.96 -5.15 -0.17", "W -1.90 -2.56 -0.16", "W 1.79 2.63 -0.16", "W 6.35 -2.53 -0.15"]}}, "as_the_other_functionals_relaxed_it": {"rev-vdW-DF2": {"lattice_longer_by_percent": 0.3, "bond_from_its_F_to_W_ang": 2.04}, "vdW-DF2": {"lattice_longer_by_percent": 2.7, "bond_from_its_F_to_W_ang": 2.07}}, "orbital_levels_from_the_vacuum_eV": {"about": "An empty level within 1.2 eV of the vacuum is left out.", "r²SCAN+rVV10": {"free_adsorbate": {"highest_filled": -11.13, "lowest_empty": -6.26}}}, "notes_on_the_results": {"doubts": ["It counts as whole, but has 1 Mo–F bond stretched by over 18%, and so has gone part of the way to a reaction."]}, "runs_below": "They are those on the slab with its adsorbate, and any that ran out of memory. The references' had like inputs, and are left out with their warnings. The first steps were stopped after six on purpose, which the DFT code can call a failure.", "run_times": ["relaxations with a learned potential, and not DFT, 2 runs (71 atoms): 1 to 22 s each on one shared H100.", "anneals by molecular dynamics, and relaxations with a learned potential, and not DFT (71 atoms): 45 s on one shared H100.", "search for poses with the learned potential PET-MAD-S 1.6.0 and D3 (71 atoms): 781 s on 16 vCPUs (AMD EPYC).", "r²SCAN+rVV10 first steps from several poses in the DFT code, 4 runs (71 atoms): 453 to 1,383 s each on 8 vCPUs (AMD EPYC).", "r²SCAN+rVV10 relaxation, 5 runs (71 atoms): 281 to 541 s each on 8 vCPUs (AMD EPYC).", "r²SCAN+rVV10 single point, 2 runs (71 atoms): 633 to 756 s each on 16 vCPUs (AMD EPYC).", "r²SCAN+rVV10 relaxation, 2 runs (71 atoms): 738 to 2,433 s each on 16 vCPUs (AMD EPYC).", "run in the DFT code that needed more memory, 2 runs: 417 to 532 s each on 16 vCPUs (AMD EPYC).", "r²SCAN+rVV10 single point, 2 runs (71 atoms): 374 to 520 s each on 32 vCPUs (AMD EPYC).", "r²SCAN+rVV10 single point, 2 runs (71 atoms): 287 to 434 s each on 8 vCPUs (AMD EPYC).", "run in the DFT code that needed more memory: 329 s on 8 vCPUs (AMD EPYC).", "rev-vdW-DF2 relaxation, 2 runs (71 atoms): 652 s each on 16 vCPUs (Intel Xeon).", "rev-vdW-DF2 single point (71 atoms): 227 s on 16 vCPUs (AMD EPYC).", "vdW-DF2 relaxation, 2 runs (71 atoms): 540 to 552 s each on 16 vCPUs (AMD EPYC).", "vdW-DF2 single point, 2 runs (71 atoms): 224 to 241 s each on 16 vCPUs (AMD EPYC).", "rev-vdW-DF2 single point (71 atoms): 91 s on 8 vCPUs (AMD EPYC)."]}